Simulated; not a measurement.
{"guest": "B", "face": "RuAl(100)", "about": "B in place of Ru, from the face inwards. That bears on whether it gathers at the face of a growing film of RuAl, or is buried in it. The face was cut from the crystal with a = 2.99 Å, with Al outermost.", "method": "Plane-wave PAW DFT in VASP 6.6.1, with its usual datasets at 450 eV. rev-vdW-DF2 made the structures, from the proposals of the learned potential PET-MAD. RPBE, BEEF-vdW and r²SCAN+rVV10 are single points on those, with all lengths scaled to each one's own lattice. The face is an ideal one, in a small cell with no other defect, and energies are electronic unless they say otherwise. The slab is Al40Ru32, 11.8 Å thick with its lowest 24 atoms held, in a cell of 0.72 nm² by 25.5 Å. Its k-mesh is 3×3 for structures and 4×4 shifted for energies, which are extrapolated from a Gaussian smearing of 0.2 eV, and have a dipole correction. The slab's runs have no spin, and each state was tested for a magnet from one start in rev-vdW-DF2. Against rev-vdW-DF2's, lengths are +1.0% in RPBE, +0.6% in BEEF-vdW, -0.4% in r²SCAN+rVV10. The guest is counted from BH3 less 3/2 H2, in the gas, and the atom that it replaces from solid Ru, which needn't be in equilibrium with this compound.", "search": "One Ru atom was replaced in each of 2 of its planes. At each site, PET-MAD relaxed 32 starts up to 1.5 Å off the site, and DFT the lowest one or two that stayed within 2.4 Å of it and left the other atoms on theirs. Any structure in which whole planes of the film had slid was set aside, even if lower, since these values are for the unfaulted film. The guest may be lower between the atoms, on top of the face, or where a neighbour has filled the site, none of which is sought here, and nor is any barrier.", "known_errors": ["Our check against measurements, mostly quoted ones, had only lone atoms in pure metals, with no halogen and only two on a lattice site. It added the interstitials' zero-point energies. For the deepest H's energy against the enthalpy of solution in the bulk, in 14 cases (H), rev-vdW-DF2 was off by a mean 0.11 eV (24% of their mean size), and by 21% in the changes between them, which met our mark. The first figure is 42% in RPBE, 52% in BEEF-vdW and 23% in r²SCAN+rVV10. For the face's state against the deepest, beside the enthalpy of segregation, in 15 cases (C, S, Si and H), rev-vdW-DF2 was off by a mean 0.29 eV (23% of their mean size), and by 56% in the changes between them, which missed our mark. The first figure is 25% in RPBE, 25% in BEEF-vdW and 30% in r²SCAN+rVV10. Those on a lattice site were off by 0.70 eV (50%) and 0.75 eV (79%), against measurements that we had marked beforehand as weak.", "In random samples, the differences between a case's states and tops moved by a mean 0.01 eV (1% of their mean size) and at most 0.10 eV, in 174 cases, with two more k-points each way in rev-vdW-DF2. Lone atoms' formation energies then moved by a mean 0.01 eV (1% of their mean size) and at most 0.14 eV, in 171 cases. The Bader charges' grid wasn't tested.", "Our DFT code, a second code with its own datasets, differed on the energies between states and tops by a mean 0.02 eV (1% of their mean size) and at most 0.14 eV, in 122 cases, and in r²SCAN+rVV10 by a mean 0.02 eV (1% of their mean size) and at most 0.15 eV, in 122 cases. It didn't repeat the formation energies.", "On lattice sites, a larger slab moved those differences in rev-vdW-DF2 by a mean 0.11 eV (13% of their mean size) and at most 0.53 eV, in 18 cases, and the formation energies by a mean 0.09 eV (5% of their mean size) and at most 0.59 eV, in 20 cases.", "Between the atoms, a larger slab moved those differences in rev-vdW-DF2 by a mean 0.08 eV (4% of their mean size) and at most 0.37 eV, in 9 cases, and the formation energies by a mean 0.05 eV (4% of their mean size) and at most 0.20 eV, in 9 cases.", "With three times the starts, on the same potential, 1 of 119 states and 1 of 15 tops were new or over 0.05 eV lower."], "sites": [{"site_under_the_outermost_atoms_Å": 1.3, "the_guest_lies": "beside or over the vacancy, rather than in it", "formation_energy_eV": {"rev-vdW-DF2": 1.38, "RPBE": 1.74, "BEEF-vdW": 1.77, "r²SCAN+rVV10": 1.77, "range": "0.39 eV, 23% of their mean size", "signs": "agree"}, "energy_over_that_at_4.3_Å_eV": {"rev-vdW-DF2": 0.25, "RPBE": 0.34, "BEEF-vdW": 0.28, "r²SCAN+rVV10": 0.4, "range": "0.15 eV, 47% of their mean size", "signs": "agree"}, "in_rev-vdW-DF2": {"move_off_the_site_Å": 0.87, "height_over_the_clean_face's_outermost_atoms_Å": -2.0, "nearest_neighbours_Å": {"Al": [2.14, 2.39, 2.43, 2.51], "Ru": [2.16, 2.58]}, "bader_charge_e": -0.95, "largest_move_of_a_film_atom_Å": 0.29, "it_and_its_neighbours_Å": "B 0.00 0.00 -2.00; Al -0.03 1.91 -2.95; Ru -0.02 -0.41 -4.12; Al 2.18 -0.53 -2.83; Al -2.22 -0.53 -2.82; Al -0.03 1.49 0.03; Ru 1.98 1.51 -1.32"}}, {"site_under_the_outermost_atoms_Å": 4.3, "the_guest_lies": "beside or over the vacancy, rather than in it", "formation_energy_eV": {"rev-vdW-DF2": 1.14, "RPBE": 1.39, "BEEF-vdW": 1.49, "r²SCAN+rVV10": 1.37, "range": "0.35 eV, 26% of their mean size", "signs": "agree"}, "in_rev-vdW-DF2": {"move_off_the_site_Å": 0.95, "height_over_the_clean_face's_outermost_atoms_Å": -5.02, "nearest_neighbours_Å": {"Ru": [2.12, 2.18], "Al": [2.16, 2.16]}, "bader_charge_e": -0.76, "largest_move_of_a_film_atom_Å": 0.29, "it_and_its_neighbours_Å": "B 0.00 0.00 -5.02; Ru 0.41 0.41 -7.06; Al -1.90 0.54 -5.89; Al 0.54 -1.90 -5.89; Ru -1.47 -1.47 -4.35"}}], "run_times": ["rev-vdW-DF2 single points on a crystal at several volumes in VASP, 2 runs (2 atoms): 370 to 379 s each on 16 vCPUs (AMD EPYC).", "RPBE single points on a crystal at several volumes in VASP, 2 runs (2 atoms): 29 to 45 s each on 16 vCPUs (AMD EPYC).", "BEEF-vdW single points on a crystal at several volumes in VASP, 2 runs (2 atoms): 378 to 384 s each on 16 vCPUs (AMD EPYC).", "r²SCAN+rVV10 single points on a crystal at several volumes in VASP, 2 runs (2 atoms): 96 to 132 s each on 16 vCPUs (AMD EPYC).", "a search with the learned potential PET-MAD, 3 runs (72 atoms): 42 to 101 s each on 16 vCPUs (AMD EPYC).", "rev-vdW-DF2 relaxation of a slab in VASP, with the learned potential PET-MAD choosing the steps, 6 runs (72 atoms): 903 to 1,882 s each on 16 vCPUs (AMD EPYC, Intel Xeon).", "rev-vdW-DF2 single point on a slab in VASP, with Bader's charges by critic2, 4 runs (72 atoms): 540 to 982 s each on 16 vCPUs (AMD EPYC).", "RPBE, BEEF-vdW and r²SCAN+rVV10 single points on a slab in VASP, 3 runs (72 atoms): 2,734 to 5,947 s each on 16 vCPUs (AMD EPYC, Intel Xeon).", "rev-vdW-DF2 test for spin in VASP, 3 runs (72 atoms): 1,843 to 2,598 s each on 16 vCPUs (AMD EPYC).", "rev-vdW-DF2 relaxation of a molecule, and its single points in four functionals, in VASP, 2 runs (2 to 4 atoms): 132 to 462 s each on 16 vCPUs (AMD EPYC)."]}